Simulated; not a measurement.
{"property": "core-level binding energies and their shifts (XPS)", "molecule": "CF2", "molecule_name": "difluorocarbene", "structure_from": "One conformer of a single free molecule, which r²SCAN+rVV10 in our DFT code relaxed from the learned potential OrbMol's. Some such vapours are largely dimers, and some of these compounds may never have been made.", "series": ["Core levels of CFx, as free molecules, changing the number of F"], "definition": "A binding energy is the energy that takes one electron out of that atom's core shell, with the other electrons relaxed and the nuclei held, as in the main line of an X-ray photoelectron spectrum (XPS). It counts from the vacuum level. A shift is this line less the other, so that a positive one is a higher binding energy. Its initial-state part is the change in the depth of the shell's Kohn–Sham level without a hole, and its final-state part is the rest, which is negative where the hole is better screened. Satellites, multiplets and vibrations are left out.", "method": "Plane-wave PAW DFT in VASP 6.6.1, in r²SCAN, HSE06, RPBE and PBEsol, all on that one structure, with a cutoff of 450 eV, real-space projectors, Gaussian smearing of 0.05 eV and a cube 13 Å wide, with the Coulomb kernel cut off. The PAW files are C and F. Each energy is the difference of two self-consistent total energies, with and without the hole (ΔSCF). The hole is spherical and has no spin, and the rest of the core is frozen. The runs have no spin. The electron leaves the molecule. With a hole the bands' fillings are held, with few or no empty bands, so VASP's warnings of too few bands and of their order are expected. The energy is minimised until a step gains under 3 meV, or for at most 40 steps (twice, if those still gain over 30), in PBEsol from the ground state's orbitals, and then in each other functional from the last one's. That aims at the state which grows out of the ground state, though where the hole pulls an empty level down, electrons can drift into it. Charges are Bader's, from critic2, and count the hole's own. They're only a rough guide to a shift, since a hole makes its atom's basin swell, and the border between two atoms of one element moves easily.", "scale": "The calculation gives only differences, so each functional is made to match one measured line of each element, which no shift depends on: C 1s at 290.84 eV in CH4 gas (as given by Wang and Chong, 2025); F 1s at 694.31 eV in HF gas (as given by Beach, 1985).", "known_errors": "Our lab check was on free molecules. r²SCAN missed 90 measured shifts between two gases or two atoms of one by 0.14 eV on average, or 7% of their mean size (HSE06 by 0.16 eV, RPBE by 0.21 eV and PBEsol by 0.17 eV), and by 0.8 at most, and had the right sign in 86 of the 86 of 0.2 eV or more. That met our own marks. On the molecules by which we chose the PAW files, r²SCAN's shifts differed on average from those of all-electron PySCF, whose whole core relaxes, by 0.05 eV for C (1%; 10 molecules; 0.03 eV in the final-state part alone) and 0.03 eV for F (3%; 8 molecules; 0.01 eV in the final-state part alone). A line also depends on its structure: bonds 0.02 Å shorter moved one molecule's Hf 4f by 0.22 eV.", "second_code": "PySCF repeated the shifts on the same structures, also with a spherical hole that has no spin, but always in the line's own shell, and with the whole core relaxed. Its r²SCAN has all electrons, scalar relativity (X2C), and Dyall's triple-zeta basis, with its core functions on the hole's atom. That missed 84 of our check's measured shifts by 0.14 eV on average, or 7%, where VASP's r²SCAN missed them by 0.13. Its CCSD(T) correlates the valence of a Hartree–Fock state, in which our own script holds the hole as a fixed potential. It has no relativity, and def2-TZVP, which is uncontracted on the hole's atom. That missed 59 of our check's measured shifts by 0.07 eV on average, or 3%, where VASP's r²SCAN missed them by 0.10.", "lines": [{"line": "C 1s", "atom": "C1", "which_is": "C bonded to 2 F", "atoms_like_it_with_itself": 1, "bond_lengths_ang": {"F": [1.3, 1.3]}, "binding_energy_eV": {"r²SCAN": 298.2, "HSE06": 298.57, "RPBE": 297.87, "PBEsol": 298.12}, "shifts": [{"from": "free CH4's C bonded to 4 H", "eV": {"r²SCAN": 7.36, "HSE06": 7.73, "RPBE": 7.03, "PBEsol": 7.28}, "initial-state_part_in_r²SCAN_eV": 6.24, "final-state_part_in_r²SCAN_eV": 1.12}], "that_shift_in_PySCF": {"doubt": "CCSD's T1 diagnostic is 0.033, so that value is less sure.", "eV": {"r²SCAN": 7.33, "CCSD(T)": 7.69}}, "in_r²SCAN": {"bader_charge_without_and_with_the_hole_e": [1.35, 1.17]}}, {"line": "F 1s", "atom": "F2", "which_is": "F bonded to C", "atoms_like_it_with_itself": 2, "bond_lengths_ang": {"C": [1.3]}, "binding_energy_eV": {"r²SCAN": 695.49, "HSE06": 695.46, "RPBE": 695.35, "PBEsol": 695.53}, "shifts": [{"from": "free HF's F bonded to H", "eV": {"r²SCAN": 1.18, "HSE06": 1.15, "RPBE": 1.04, "PBEsol": 1.22}, "initial-state_part_in_r²SCAN_eV": 2.42, "final-state_part_in_r²SCAN_eV": -1.24}], "that_shift_in_PySCF": {"eV": {"r²SCAN": 1.17, "CCSD(T)": 1.13}}, "in_r²SCAN": {"bader_charge_without_and_with_the_hole_e": [-0.68, 0.07]}}], "agreement_of_the_functionals": {"shifts_whose_sign_they_agree_on": 2, "shifts_whose_sign_they_disagree_on": 0, "their_mean_span": "0.44 eV, or 10% of the shifts' mean size"}, "structure": {"about": "In Å. The atoms with lines are numbered.", "atoms": ["C1 0.00 0.00 0.00", "F2 1.07 0.41 0.61", "F -0.08 -1.27 0.30"]}, "run_times": ["a molecule's ground state and core hole in PySCF, in r²SCAN, 2 runs (3 atoms): 28 to 35 s each on 16 vCPUs (Intel Xeon).", "a molecule's ground state and core hole in PySCF, in CCSD(T), 2 runs (3 atoms): 25 to 42 s each on 16 vCPUs (Intel Xeon)."]}